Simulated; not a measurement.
{"formula": "K2CoCr4O14·2H2O", "space_group": "P-1", "property": "refractive index and optical absorption", "method": {"name": "r²SCAN+U by independent particles, moved to HSE06's gap, without excitons, local fields, phonons or spin–orbit coupling", "program": "dft", "known_error": "We have no test on magnets, and in our tests on 54 other crystals with direct gaps over 1.2 eV, it missed the refractive index measured below the gap by 3% on average."}, "notes": ["In a magnet one shift for all transitions is crude, and those within an ion's own shell, which colour many such crystals, are missing.", "The onsets share the error of HSE06's gap. In our tests on 44 magnetic insulators of 3d metals, HSE06 missed the measured gap, mostly an edge of absorption, by 0.7 eV on average, and was usually too wide.", "Coordinates of k are in the reciprocal axes of the conventional cell.", "The remaining notes are on the crystal's structure and ground state.", "In our tests on oxides, the gap in r²SCAN with a U missed measured ones by 0.5 eV on average, and was about as often too wide as too narrow.", "r²SCAN+U can choose the wrong magnetic order, or give one to a crystal that really has none."], "caution": "The crystal's structure or ground state is in some doubt; see the notes after the results.", "structure": {"cell": {"a": 6.751, "b": 7.704, "c": 7.839, "alpha": 88.67, "beta": 81.05, "gamma": 64.08}, "sites": [["K", "2i", 0.2943, 0.2578, 0.3275], ["Co", "1a", 0, 0, 0], ["Cr", "2i", 0.2562, 0.7979, 0.3381], ["Cr", "2i", 0.276, 0.4984, 0.8388], ["O", "2i", 0.0313, 0.7888, 0.4269], ["O", "2i", 0.164, 0.7176, 0.9213], ["O", "2i", 0.1526, 0.4768, 0.6887], ["O", "2i", 0.2055, 0.9499, 0.1833], ["O", "2i", 0.2446, 0.0474, 0.8318], ["O", "2i", 0.2775, 0.3456, 0.9834], ["O", "2i", 0.3707, 0.8599, 0.4734], ["O", "2i", 0.4434, 0.5622, 0.252], ["H", "2i", 0.1867, 0.096, 0.7252], ["H", "2i", 0.2606, 0.1537, 0.8856]], "relaxed_in": "r²SCAN+U (U = 2.3 eV on Co and 1 eV on Cr)", "starting_structure": "a calculated one from the Materials Project"}, "values": {"refractive_index_at_long_wavelengths": 2.0, "electronic_permittivity": 3.99, "refractive_index_at_589_nm": 2.11, "refractive_index_at_589_nm_by_polarisation": {"at 31° from a": 2.01, "at 28° from b": 2.14, "at 36° from c": 2.18}, "birefringence_at_long_wavelengths": 0.131, "birefringence_at_589_nm": 0.169, "abbe_number": 10, "onset_of_direct_absorption_at_1_per_μm_eV": 2.98, "onset_above_band_gap_eV": 0.03, "onset_of_direct_absorption_at_10_per_μm_eV": 3.08, "direct_absorption_at_589_nm_per_μm": 0, "efficiency_of_an_ideal_solar_cell_0.5_μm_thick_by_direct_absorption_percent": 4.8}, "ground_state": {"method": "r²SCAN+U", "program": "dft", "energy_above_hull_meV_per_atom": 2, "magnetic_order": "ferromagnetic", "kind_of_order_is_decided_in_this_method": false}, "notes_on_the_results": {"notes": ["Every transition is moved up by 0.80 eV, which makes the least direct gap 2.98 eV, as in HSE06. The band gap in HSE06 is 2.95 eV, and without phonons nothing is absorbed between the two.", "The transition across r²SCAN+U's least direct gap, at the zone-boundary point k = (0, 0, 0.5), is weak: its Kane energy 2|p|²/m is 0.17 eV, as a mean over polarisations. The first transition at that point whose mean Kane energy is 1 eV or more lies 1.45 eV higher. But absorption is strong just above that gap, so the transition across the least direct gap doesn't describe the edge.", "Some polarisation reaches 1 per μm at 2.98 eV, and at 3.30 eV all of them do, a spread of 0.32 eV. The first polarisation lies at 51° from b and the last at 17° from a, 79° apart.", "Up to 10 eV, the mean ε₂, smoothed, has 5 peaks, of which the lowest in energy and the most prominent are 1.2 at 3.2 eV, 5.8 at 4.7 eV, 4.2 at 6.6 eV and 4.1 at 8.4 eV.", "Sunlight (AM1.5G) offers 2.1 mA/cm² above the band gap of 2.95 eV, of which a film 500 nm thick on a mirror, with no reflection at its front, absorbs 2.0. With only the radiative loss of a perfect absorber with that gap, a film's efficiency would be 4.8%.", "The remaining notes are on the crystal's structure and ground state.", "The magnetic order is undecided, since the lowest states are too close to rank with confidence."]}, "run_times": {"this_property": ["HSE06 single point with band energies (27 atoms, 3×3×3 k-mesh, bands at 7 k-points, spin-polarised): 2.0 min on 16 vCPUs (AMD EPYC).", "r²SCAN+U single point with independent-particle optics, 2 runs (27 atoms, 120 k-points, spin-polarised): 2.7 min (1 k-point for the optics, 63 empty bands) and 20 min (104 empty bands) on 16 vCPUs (AMD EPYC).", "Together these used 6.6 vCPU-hours."]}}